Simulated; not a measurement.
{"material": "amorphous Al₂O₃", "defect": "interstitial Au", "method": "These results are calculated by density functional theory, in the hybrid HSE06 unless a key names another functional. The film is modelled by 6 periodic cells, with no surface, which were chosen from 8 for a low energy and a wide gap. First the learned potential PET-MAD-S 1.6 quenched them from the melt at about 60 K/ps, with springs to keep hot anions from pairing. r²SCAN then aged each by keeping whichever of over 100 local disturbances lowered it, and r²SCAN+rVV10 relaxed it to zero stress. Plain r²SCAN then relaxed its atoms once more. Each site is a random hollow of a cell. The film only relaxes about the defect, and isn't melted or annealed with it, so an impurity that was there during growth may be bonded otherwise. The search can move the defect by a bond or more, and to another place at each charge. Our plane-wave PAW DFT code relaxed each charge at fixed volume and spin, first in r²SCAN (500 eV) from distorted starts and from the neighbouring charges' structures, and then in HSE06 (450 eV) from the best of those, at the k-point (¼, ¼, ¼), with Γ too for the band edges. Spin–orbit coupling and zero-point motion are left out. Charged cells have Kumagai and Oba's correction, and vertical levels that of Gake et al., both in our own code, with the film's dielectric constants from perturbation theory in r²SCAN, at Γ in one to three of its cells.", "known_error": "In our tests, mostly on vacancies, H and main-group guests in oxides and nitrides, a site's thermodynamic level in HSE06 moved by 0.05 eV in VASP at the same structures (root mean square), by 0.2 in a cell four times as large, and by 0.2 with 60% more starts, which moved a mean of six sites by 0.1. Most hardly moved, and a few by 1 eV or more. Those starts moved HSE06's vertical levels by 0.4 eV, and formation energies in both HSE06 and r²SCAN by 0.2, apart from two sites in Si₃N₄. Where we compared them, HSE06's gaps of such cells lay from about 1.5 eV under measured ones (SiO₂ and AlN) to about 1 over (Nb₂O₅), so whether a level near an edge is in a real film's gap isn't settled.", "check_against_measurements": "In HSE06, eleven vertical levels in amorphous oxides were 0.9 eV from measured absorption, photoemission and detrapping energies (root mean square), which misses our bar of 0.6, though an absorption also has the attraction that these leave out. The error in a change was 1.2 eV, against 2.1 for predicting none. HSE06's thermodynamic levels in two silicate glasses failed against redox potentials in melts: under 80% of pairs were in order, and changes were worse than predicting none. A melt compensates each charge and these cells don't, and the errors follow the defect's charge, by about 1 eV for each unit.", "definitions": "A level is the Fermi level at which two relaxed charges are equal in energy, whatever barrier lies between them. A vertical level keeps the atoms of its first charge, and has no attraction between electron and hole. Each method's edges are its own highest filled and lowest empty levels of the same cell with nothing added. They can be tail states, and they and the film's own traps can lie on the miscoordinated atoms that a fast quench leaves. U is the level at which a charge gains an electron less that at which it loses one. It is given only at sites where every carrier is on or beside the defect, and the spin on the Au changes in both steps with no bond between anions made or broken, so its mean needn't be the difference of the mean levels. A carrier counts as spread if under about half of it lies in a sphere of 15 atoms' volume. So small a cell can't hold a shallow, hydrogen-like state. A state with no unpaired electron is spin-restricted. Each method has its own state of each charge, which is the lowest that it found, except that one with a spread carrier has to be 0.7 eV lower to count, and one with a carrier trapped elsewhere 0.5 eV. Charges that weren't tried can be lower, as the film itself can trap further carriers. A bond is any contact within 0.45 Å of the covalent radii's sum that no third atom bridges at over 80°. Formation energies have the Fermi level at the method's own valence edge, and exchange atoms with fcc Au. They leave out what the glass itself gained, where undoing the defect shows a gain. If the Au held all the change, its formal valence would be the charge. An atom's spin or share is that in its Voronoi cell.", "charges_tried": ["+3", "+2", "+1", "0", "−1"], "site": "1 of 6", "place_angstrom": [0.59, 5.33, 5.04], "the_host_cells_atoms_by_number_of_bonds_in_r2scan": {"Al": {"4": 16, "5": 25, "6": 3}, "O": {"3": 57, "4": 9}}, "structure_before_relaxing_made_from_the_r2scan_host": {"lattice_angstrom": [[10.449, 0.259, -0.019], [0.262, 10.756, 0.165], [-0.018, 0.166, 10.526]], "positions_angstrom": {"Al1": [6.58, 10.98, 6.12], "Al2": [1.52, 3.31, 2.31], "Al3": [10.37, 10.93, 10.51], "Al4": [8.77, 9.14, 6.63], "Al5": [0.96, 8.06, 4.69], "Al6": [7.98, 6.15, 5.68], "Al7": [7.41, 5.79, 0.95], "Al8": [1.61, 1.05, 4.25], "Al9": [8.69, 9.91, 3.99], "Al10": [6.87, 8.11, 9.58], "Al11": [3.22, 6.97, 6.41], "Al12": [0.59, 3.12, 9.96], "Al13": [7.49, 10.69, 8.89], "Al14": [1.97, 8.17, 0.34], "Al15": [7.81, 3.78, 6.49], "Al16": [9.69, 1.61, 2.25], "Al17": [3.84, 7.44, 8.91], "Al18": [6.01, 8.2, 6.85], "Al19": [8.77, 5.45, 8.91], "Al20": [4.64, 2.1, 4.0], "Al21": [2.36, 0.94, 8.54], "Al22": [9.95, 7.95, 9.27], "Al23": [9.3, 7.01, 3.03], "Al24": [0.28, 5.63, 0.72], "Al25": [6.92, 1.86, 1.5], "Al26": [3.53, 3.02, 10.41], "Al27": [8.29, 2.46, 8.82], "Al28": [2.07, 0.73, 1.0], "Al29": [0.48, 2.52, 6.94], "Al30": [1.43, 8.69, 7.69], "Al31": [2.34, 6.33, 3.1], "Al32": [4.79, 7.46, 1.51], "Al33": [3.37, 9.71, 3.6], "Al34": [5.03, 2.28, 7.23], "Al35": [3.55, 10.23, 6.75], "Al36": [7.92, 4.07, 3.42], "Al37": [2.69, 4.0, 5.0], "Al38": [4.94, 5.2, 5.42], "Al39": [5.03, 4.35, 2.28], "Al40": [3.0, 4.25, 7.91], "Al41": [9.11, 1.53, 5.36], "Al42": [6.05, 3.78, 9.64], "Al43": [5.94, 10.16, 3.1], "Al44": [8.3, 9.64, 1.15], "O45": [1.94, 4.58, 3.37], "O46": [7.37, 9.26, 7.85], "O47": [2.87, 2.28, 4.47], "O48": [5.61, 1.81, 5.51], "O49": [8.24, 3.07, 4.85], "O50": [7.26, 5.09, 9.97], "O51": [0.45, 1.38, 5.6], "O52": [5.01, 6.96, 5.99], "O53": [10.07, 8.86, 7.75], "O54": [2.48, 8.13, 3.67], "O55": [6.75, 4.95, 2.36], "O56": [8.8, 0.74, 9.12], "O57": [8.7, 5.3, 7.07], "O58": [3.09, 5.77, 5.11], "O59": [8.58, 5.74, 4.06], "O60": [0.42, 1.44, 0.49], "O61": [3.13, 1.2, 10.1], "O62": [4.38, 0.35, 3.52], "O63": [6.9, 3.4, 7.97], "O64": [2.2, 10.81, 2.81], "O65": [1.96, 10.34, 7.85], "O66": [0.55, 2.14, 3.14], "O67": [9.4, 3.76, 9.33], "O68": [7.03, 10.84, 1.94], "O69": [7.63, 7.79, 6.01], "O70": [8.44, 10.92, 6.26], "O71": [6.68, 4.94, 5.61], "O72": [0.93, 1.95, 8.52], "O73": [2.21, 3.86, 9.5], "O74": [0.57, 3.97, 1.0], "O75": [9.1, 6.2, 1.45], "O76": [1.55, 7.63, 6.25], "O77": [3.39, 8.48, 7.52], "O78": [3.28, 6.01, 8.01], "O79": [5.64, 2.51, 2.51], "O80": [9.16, 0.23, 1.28], "O81": [1.66, 3.81, 6.61], "O82": [7.11, 9.7, 10.31], "O83": [8.29, 7.22, 9.16], "O84": [4.59, 4.06, 4.02], "O85": [6.38, 7.2, 0.72], "O86": [4.09, 6.06, 2.31], "O87": [1.51, 6.75, 1.33], "O88": [4.86, 3.98, 0.5], "O89": [5.26, 9.76, 6.36], "O90": [4.51, 3.19, 8.81], "O91": [9.11, 2.58, 7.05], "O92": [0.46, 6.75, 3.66], "O93": [5.56, 7.6, 8.55], "O94": [9.7, 9.16, 10.57], "O95": [8.35, 2.8, 2.16], "O96": [4.81, 8.87, 2.59], "O97": [3.57, 1.15, 7.28], "O98": [8.56, 8.64, 2.68], "O99": [4.19, 3.9, 6.51], "O100": [6.98, 2.36, 10.28], "O101": [3.71, 7.99, 10.61], "O102": [1.62, 10.07, 10.91], "O103": [6.21, 0.95, 7.76], "O104": [2.65, 10.26, 5.2], "O105": [9.19, 0.72, 3.74], "O106": [2.79, 2.45, 1.48], "O107": [7.01, 10.05, 4.48], "O108": [9.82, 9.03, 5.05], "O109": [10.35, 6.18, 9.54], "O110": [1.44, 7.9, 9.27], "Au111": [0.59, 5.33, 5.04]}}, "gap_in_hse06_ev": 5.67, "gap_in_r2scan_ev": 4.57, "levels": [{"charges": "+3/+2", "above_valence_edge_in_hse06_ev": 0.66, "below_conduction_edge_in_hse06_ev": 5.02, "above_valence_edge_in_r2scan_ev": -0.13}, {"charges": "+2/+1", "above_valence_edge_in_hse06_ev": 1.08, "below_conduction_edge_in_hse06_ev": 4.59, "above_valence_edge_in_r2scan_ev": 0.31}, {"charges": "+1/0", "above_valence_edge_in_hse06_ev": 3.94, "below_conduction_edge_in_hse06_ev": 1.73, "above_valence_edge_in_r2scan_ev": 2.98}, {"charges": "0/−1", "above_valence_edge_in_hse06_ev": 3.43, "below_conduction_edge_in_hse06_ev": 2.24, "above_valence_edge_in_r2scan_ev": 2.53}, {"charges": "+1/−1", "above_valence_edge_in_hse06_ev": 3.69, "below_conduction_edge_in_hse06_ev": 1.99, "above_valence_edge_in_r2scan_ev": 2.75}], "vertical_levels": [{"from_charge": "+3", "to_charge": "+2", "above_valence_edge_in_hse06_ev": 2.55, "below_conduction_edge_in_hse06_ev": 3.12}, {"from_charge": "+2", "to_charge": "+3", "above_valence_edge_in_hse06_ev": -0.97, "below_conduction_edge_in_hse06_ev": 6.64, "notes_on_hse06": ["Here it lies within the valence band."]}, {"from_charge": "+2", "to_charge": "+1", "above_valence_edge_in_hse06_ev": 2.59, "below_conduction_edge_in_hse06_ev": 3.08}, {"from_charge": "+1", "to_charge": "+2", "above_valence_edge_in_hse06_ev": -0.3, "below_conduction_edge_in_hse06_ev": 5.97, "notes_on_hse06": ["Here it lies within the valence band."]}, {"from_charge": "0", "to_charge": "+1", "above_valence_edge_in_hse06_ev": 1.86, "below_conduction_edge_in_hse06_ev": 3.81}, {"from_charge": "0", "to_charge": "−1", "above_valence_edge_in_hse06_ev": 4.74, "below_conduction_edge_in_hse06_ev": 0.93}, {"from_charge": "−1", "to_charge": "0", "above_valence_edge_in_hse06_ev": 2.18, "below_conduction_edge_in_hse06_ev": 3.49}], "u_by_charge_in_hse06_ev": {"+2": 0.42, "+1": 2.86, "0": -0.51}, "states_in_hse06": [{"charge": "+3", "unpaired_electrons": 0, "carriers": "on or beside the defect", "lowest_of_the_charges_tried_at_fermi_levels": "below 0.66 eV", "formation_energy_in_r2scan_ev": -0.06, "correction_included_in_hse06_ev": 2.72, "bonds_of_the_added_Au": "O at 1.97, O at 2.01, O at 2.04, O at 2.06 Å", "other_minima": [{"uncorrected_energy_over_this_in_hse06_ev": 0.4, "unpaired_electrons": 2, "carriers": "some trapped elsewhere in the film"}], "unpaired_electrons_tried_in_either_method": [0, 2], "starts": {"HSE06": 2, "r²SCAN": 20}, "largest_force_ev_per_angstrom": 0.053, "relaxed_positions_of_atoms_that_moved_over_0.15_angstrom": {"Al5": [1.09, 8.2, 4.78], "Al6": [7.57, 6.27, 5.76], "Al7": [7.48, 5.78, 1.28], "Al10": [6.74, 8.01, 9.74], "Al16": [9.77, 1.63, 2.11], "Al17": [3.66, 7.62, 8.98], "Al18": [5.92, 8.34, 6.95], "Al19": [8.63, 5.32, 9.05], "Al22": [9.67, 7.92, 9.26], "Al23": [9.42, 7.26, 3.1], "Al25": [7.11, 1.59, 1.37], "Al29": [0.42, 2.58, 6.81], "Al36": [7.38, 3.38, 3.27], "Al39": [4.97, 4.5, 2.31], "Al40": [3.41, 4.37, 8.18], "Al42": [6.22, 3.77, 9.78], "O46": [7.3, 9.59, 7.67], "O50": [7.37, 5.04, 10.34], "O55": [6.73, 4.92, 2.61], "O56": [8.88, 0.74, 8.99], "O57": [8.84, 5.27, 6.74], "O59": [8.63, 6.32, 4.36], "O63": [7.26, 3.87, 8.17], "O68": [6.94, 10.67, 1.86], "O69": [7.53, 7.88, 6.2], "O70": [8.56, 10.91, 6.06], "O71": [6.57, 4.85, 5.7], "O72": [1.09, 2.18, 8.35], "O73": [2.4, 3.89, 9.55], "O75": [9.15, 6.26, 1.66], "O78": [3.41, 6.09, 8.05], "O79": [6.02, 2.34, 2.73], "O80": [9.0, 0.36, 1.08], "O81": [1.16, 4.08, 6.08], "O83": [8.06, 7.14, 9.0], "O85": [6.42, 7.18, 0.89], "O87": [1.42, 6.82, 1.44], "O88": [4.97, 3.83, 0.63], "O90": [4.72, 3.25, 8.82], "O92": [0.57, 6.58, 3.89], "O93": [5.44, 7.83, 8.65], "O95": [8.39, 2.72, 1.98], "O98": [8.71, 8.79, 2.68], "O99": [3.97, 3.86, 6.53], "O100": [7.04, 2.22, 10.18], "O101": [3.71, 8.07, 10.75], "O103": [6.4, 1.25, 7.73], "O104": [2.53, 10.18, 5.15], "O105": [9.26, 0.73, 3.6], "O109": [10.18, 6.26, 9.62], "O110": [1.74, 7.84, 9.25], "Au111": [-0.25, 5.34, 5.32]}}, {"charge": "+2", "unpaired_electrons": 1, "carriers": "on or beside the defect", "lowest_of_the_charges_tried_at_fermi_levels": "above 0.66 eV and below 1.08 eV", "formation_energy_in_r2scan_ev": -0.19, "correction_included_in_hse06_ev": 1.45, "bonds_of_the_added_Au": "O at 2.05, O at 2.06, O at 2.32, O at 2.42 Å", "atoms_with_most_spin": [{"atom": "Au111", "spin": 0.54}, {"atom": "O57", "spin": 0.13, "from_the_added_atom_angstrom": 2.4, "bonds": "Al at 1.82, Al at 1.90, Al at 1.92, Au at 2.42 Å"}, {"atom": "O92", "spin": 0.13, "from_the_added_atom_angstrom": 2.3, "bonds": "Al at 1.78, Al at 1.80, Al at 1.98, Au at 2.32 Å"}], "unpaired_electrons_tried_in_either_method": [1], "starts": {"HSE06": 1, "r²SCAN": 19}, "largest_force_ev_per_angstrom": 0.044, "relaxed_positions_of_atoms_that_moved_over_0.15_angstrom": {"Al6": [7.72, 6.24, 5.79], "Al25": [7.07, 1.64, 1.4], "Al36": [7.4, 3.44, 3.27], "Al39": [4.97, 4.54, 2.29], "Al40": [3.32, 4.35, 8.15], "Al42": [6.17, 3.73, 9.71], "O50": [7.32, 5.05, 10.11], "O59": [8.66, 6.11, 4.33], "O69": [7.53, 7.89, 6.08], "O72": [1.04, 2.11, 8.41], "O79": [6.02, 2.38, 2.74], "O80": [9.07, 0.3, 1.15], "O81": [1.31, 3.92, 6.17], "O88": [4.94, 3.85, 0.62], "O95": [8.39, 2.72, 2.0], "O100": [7.01, 2.23, 10.22], "Au111": [-0.14, 5.06, 5.29]}}, {"charge": "+1", "unpaired_electrons": 0, "carriers": "on or beside the defect", "lowest_of_the_charges_tried_at_fermi_levels": "above 1.08 eV and below 3.69 eV", "formation_energy_in_r2scan_ev": 0.12, "correction_included_in_hse06_ev": 0.52, "bonds_of_the_added_Au": "O at 2.10, O at 2.13 Å", "other_minima": [{"uncorrected_energy_over_this_in_hse06_ev": 0.21, "unpaired_electrons": 0}], "unpaired_electrons_tried_in_either_method": [0, 2], "starts": {"HSE06": 2, "r²SCAN": 15}, "largest_force_ev_per_angstrom": 0.038, "relaxed_positions_of_atoms_that_moved_over_0.15_angstrom": {"Al6": [7.85, 6.21, 5.79], "Al25": [7.03, 1.67, 1.41], "Al36": [7.4, 3.45, 3.31], "Al39": [4.96, 4.55, 2.29], "O45": [2.06, 4.62, 3.28], "O49": [8.12, 2.97, 4.84], "O57": [8.49, 5.32, 7.2], "O59": [8.85, 5.97, 4.4], "O79": [6.01, 2.4, 2.76], "O88": [4.88, 3.87, 0.62], "O95": [8.38, 2.69, 2.03], "Au111": [0.08, 4.87, 5.43]}}, {"charge": "0", "unpaired_electrons": 1, "carriers": "on or beside the defect", "formation_energy_in_r2scan_ev": 3.1, "bonds_of_the_added_Au": "O at 2.34, Al at 2.56, Al at 2.97 Å", "atoms_with_most_spin": [{"atom": "Au111", "spin": 0.43}], "other_minima": [{"uncorrected_energy_over_this_in_hse06_ev": 0.09, "unpaired_electrons": 1}], "unpaired_electrons_tried_in_either_method": [1], "starts": {"HSE06": 2, "r²SCAN": 21}, "largest_force_ev_per_angstrom": 0.028, "relaxed_positions_of_atoms_that_moved_over_0.15_angstrom": {"Al25": [7.11, 1.65, 1.41], "Al31": [2.3, 6.44, 2.92], "Al32": [4.82, 7.6, 1.45], "Al36": [7.34, 3.47, 3.29], "Al37": [2.37, 4.03, 5.02], "Al39": [4.96, 4.63, 2.26], "O45": [2.12, 4.66, 3.19], "O49": [8.06, 2.95, 4.83], "O58": [3.1, 5.62, 5.23], "O59": [8.53, 6.11, 4.17], "O68": [6.96, 10.72, 1.87], "O79": [6.05, 2.32, 2.74], "O80": [9.02, 0.33, 1.17], "O81": [1.76, 3.73, 6.78], "O84": [4.76, 4.04, 3.93], "O86": [4.09, 6.21, 2.26], "O88": [4.88, 3.88, 0.63], "O99": [4.32, 3.86, 6.63], "Au111": [-0.15, 4.43, 4.76]}}, {"charge": "−1", "unpaired_electrons": 0, "carriers": "on or beside the defect", "lowest_of_the_charges_tried_at_fermi_levels": "above 3.69 eV", "formation_energy_in_r2scan_ev": 5.62, "correction_included_in_hse06_ev": -0.09, "bonds_of_the_added_Au": "Al at 2.42, O at 2.44, Al at 2.67 Å", "unpaired_electrons_tried_in_either_method": [0], "starts": {"HSE06": 1, "r²SCAN": 19}, "largest_force_ev_per_angstrom": 0.029, "relaxed_positions_of_atoms_that_moved_over_0.15_angstrom": {"Al25": [7.1, 1.65, 1.42], "Al29": [0.46, 2.66, 6.83], "Al31": [2.3, 6.44, 2.9], "Al32": [4.84, 7.62, 1.45], "Al36": [7.29, 3.47, 3.32], "Al37": [2.22, 4.05, 5.04], "Al39": [4.94, 4.64, 2.26], "Al40": [3.18, 4.21, 8.01], "O45": [2.19, 4.68, 3.13], "O49": [7.99, 2.91, 4.85], "O57": [8.56, 5.37, 7.15], "O58": [3.11, 5.58, 5.25], "O59": [8.49, 6.16, 4.15], "O68": [6.96, 10.72, 1.88], "O79": [6.02, 2.3, 2.74], "O80": [9.01, 0.34, 1.18], "O81": [1.93, 3.67, 6.84], "O84": [4.81, 4.04, 3.93], "O86": [4.11, 6.24, 2.25], "O88": [4.87, 3.88, 0.64], "O90": [4.58, 3.09, 8.95], "O99": [4.46, 3.9, 6.71], "Au111": [-0.17, 4.43, 4.93]}}]}